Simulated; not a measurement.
{"formula": "Ag2AuF", "space_group": "R3m", "property": "Bader charges", "method": {"name": "r²SCAN, with Bader's analysis of the density", "program": "our DFT code", "known_error": "In our tests on over 100 crystals, our DFT code's and VASP's mean charges of an element differed by 0.01 e in the median, and by about 0.3 e at most, in perchlorates, where our DFT code's match a calculation with all the electrons."}, "notes": ["A Bader charge is not an oxidation state: in a salt it's usually smaller, and in an alloy it also counts how the atoms share the space.", "Our own script averages the atoms' charges, and gives any maximum of the density on a bond between two like atoms of a non-metal or metalloid to those atoms.", "Electrons between the atoms, as in an electride, count as an atom's unless the density has a maximum there.", "The values leave out spin–orbit coupling."], "structure": {"cell": {"a": 2.963, "c": 24.382}, "sites": [["Ag", "3a", 0, 0, 0], ["Ag", "3a", 0, 0, 0.1885], ["Au", "3a", 0, 0, 0.4275], ["F", "3a", 0, 0, 0.5947]], "relaxed_in": "r²SCAN", "starting_structure": "a calculated one from the Alexandria database"}, "values": {"mean_charges_e": {"Ag": 0.43, "Au": -0.13, "F": -0.74}, "mean_basin_volumes_Å3": {"Ag": 16.0, "Au": 18.6, "F": 11.2}}, "ground_state": {"method": "r²SCAN", "program": "our DFT code", "energy_above_hull_meV_per_atom": 0, "magnetic_order": "none"}, "run_times": {"this_property": ["Our DFT code, r²SCAN single point with Bader charges (4 atoms, 4,624 k-points): 56 s on 4 vCPUs (AMD EPYC)."]}}